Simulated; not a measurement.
{"material": "amorphous SiO₂/largely crystalline HfO₂ with an oxide layer of 75% Mg and 25% Ta", "family": "dipole layers between amorphous silica and largely crystalline hafnia", "design": {"dopant": "Mg", "codopant": "Ta", "share": 25}, "added_cations_1e14_per_cm2": {"Mg": 5.44, "Ta": 1.81}, "method": "Learned potentials made this structure. NEP89 quenched the two films, and PET-MAD relaxed them, and then, with every mass set to 25 u, melted the middle of the stack at 5000 K, held it at 3200 K for 4.5 ps, cooled it to 1400 K in 9 ps and then to 100 K, and relaxed it. r²SCAN at 500 eV (PAW, Γ point, dipole correction) then relaxed it for up to 12 steps, towards 0.12 eV/Å. Atoms tagged 0 stayed where the potentials put them, and those tagged 2 moved as one body. The undoped stacks' and crystalline oxides' values were calculated beforehand in the DFT code, with the same PAW files. A threshold shift is the vacuum step of a blank, which is the same stack with a layer of HfO₂, less this stack's.", "check_against_measurements": "This method missed its check: for six elements, differences between mean shifts were 0.32 V off, where 0.25 was allowed and predicting no change gives 0.44. That supports a large change's direction, and not its size. The other quantities are unchecked.", "limits": "There is no silicon channel, gate metal or fixed charge, and the layer was put at the interface by hand. The potentials have no explicit long-range electrostatics. PET-MAD's energies favour large dipoles more than r²SCAN's do, so it probably exaggerates differences between layers. The slab's free faces can set its gap. The melt's height is fixed by an assumed volume for each oxide, which the added thickness mostly repeats.", "note": "This is one small glass. Its step scatters from glass to glass by 0.6 to 1.2 V, depending on the layer, so only the mean of many is a prediction. A state's shares are as the DFT code divides it among the atoms, and another division would give other shares.", "zero_of_the_shifts": "The blank only adds HfO₂ to HfO₂, which should shift nothing, yet its vacuum step lies 0.26 ± 0.05 V from that of the stack with no layer, for an unknown cause. So the zero of these shifts is unsure by about that much, and those from the blank were mostly more negative than the measured ones.", "threshold_shift_of_all_cells_V": {"mean": -0.267, "standard_error": 0.081, "cells": 128, "mean_from_the_stack_with_no_layer": -0.003}, "r2SCAN": {"vacuum_step_hafnia_less_silica_eV": -1.103, "slab_gap_eV": 3.805, "highest_filled_state_shares": {"O": 0.95, "Si": 0.04, "Hf": 0.0, "Ta": 0.0, "Mg": 0.01}, "lowest_empty_state_shares": {"O": 0.37, "Si": 0.0, "Hf": 0.16, "Ta": 0.45, "Mg": 0.01}, "threshold_shift_V": -0.49, "largest_force_left_eV_per_angstrom": 0.096, "dopants": {"Mg": {"effective_coordination_number": 3.86, "oxygen_bond_angstrom": 1.999, "share_of_its_oxygens_on_Si": 0.57, "share_of_its_oxygens_on_Hf": 0.62}, "Ta": {"effective_coordination_number": 5.1, "oxygen_bond_angstrom": 1.958, "share_of_its_oxygens_on_Si": 0.0, "share_of_its_oxygens_on_Hf": 0.82}}, "Si_O_Si_bridges": 40, "oxygens_on_one_Si": 16, "O_O_bonds": 0}, "structure_from_the_learned_potentials": {"cell_angstrom": [10.5, 10.5, 29.0], "elements": "O O O Si O O Si O O Si Si Si O O Si Si O Si O Si O Si Si Si O O Si O Si O O O Si Si O O Si O O Si O O Si O O O O O O O O O O Si O Si Si O O Si O O O O O O O O Si O O O O O O O Hf Hf Hf Hf Hf Hf O Hf O Hf O O O O Hf O Hf O O O Hf O O Hf O O O O O O Hf Hf O O O O Hf Hf O O O O O O O O O O Hf O O O O O Hf Hf Hf Hf O Hf O Hf O O O O O Hf Ta Mg Mg O Mg O O O Mg O Ta O Mg Mg O O O O O", "tags": "1001000010000011101111011111001000101000010000101111001100011000011101012112222121111112122211222211221111112121212121112122212122112222121212211111111111111111111", "positions_angstrom": [[0.44, 0.735, 12.542], [1.394, 6.51, 7.707], [8.62, 4.161, 5.45], [0.503, 6.905, 11.394], [8.257, 10.079, 8.99], [5.277, 7.773, 5.922], [3.845, 8.242, 6.49], [9.301, 0.424, 6.888], [5.618, 8.514, 10.203], [4.896, 7.31, 9.2], [1.675, 0.043, 9.076], [8.517, 4.153, 8.578], [9.757, 8.275, 7.621], [2.667, 0.768, 8.039], [7.06, 9.574, 10.195], [6.43, 1.769, 11.314], [5.225, 2.223, 12.298], [6.628, 7.547, 6.776], [4.248, 6.133, 10.017], [1.968, 0.642, 12.112], [3.922, 2.322, 10.101], [7.606, 9.15, 13.178], [4.367, 3.67, 6.493], [2.249, 10.029, 14.783], [7.759, 1.641, 12.12], [9.806, 5.975, 12.01], [8.786, 4.789, 11.613], [1.91, 6.069, 11.273], [2.022, 5.938, 6.325], [6.277, 7.185, 8.342], [7.844, 9.092, 11.524], [3.202, 4.806, 6.358], [3.911, 0.792, 7.028], [8.727, 9.536, 7.539], [6.45, 2.65, 9.928], [3.847, 7.892, 8.094], [8.504, 3.425, 15.831], [3.892, 2.138, 6.07], [4.679, 3.568, 8.082], [0.535, 7.675, 8.428], [0.061, 2.708, 6.619], [9.604, 3.464, 12.07], [7.195, 4.681, 6.12], [7.486, 8.92, 6.708], [1.434, 8.998, 8.672], [0.747, 5.16, 5.608], [7.337, 2.308, 15.729], [3.81, 9.864, 6.247], [0.026, 7.176, 9.858], [6.099, 0.3, 10.669], [8.559, 10.314, 13.854], [2.572, 2.138, 12.29], [7.202, 4.192, 7.658], [10.064, 4.243, 6.27], [8.071, 7.696, 13.79], [3.504, 5.966, 11.503], [5.148, 2.332, 9.01], [7.341, 6.294, 6.059], [0.371, 0.977, 8.874], [3.865, 2.85, 11.64], [2.21, 0.046, 10.624], [2.702, 7.331, 5.735], [9.688, 4.899, 7.721], [8.979, 2.593, 8.694], [5.714, 4.137, 5.642], [0.574, 8.114, 12.395], [3.829, 4.424, 11.91], [8.422, 4.809, 10.028], [9.943, 1.676, 7.743], [4.147, 7.07, 12.444], [5.21, 1.019, 8.024], [2.797, 10.2, 13.216], [10.015, 0.76, 23.55], [3.14, 6.953, 19.988], [10.031, 7.023, 19.523], [1.266, 3.154, 21.534], [3.018, 4.571, 22.015], [1.266, 1.908, 23.122], [8.271, 7.153, 23.125], [1.605, 7.561, 16.245], [6.518, 4.572, 22.015], [8.207, 3.21, 19.368], [9.822, 1.77, 19.375], [10.026, 5.719, 17.782], [2.796, 6.269, 15.417], [3.077, 10.487, 17.654], [6.343, 9.619, 19.798], [8.277, 8.402, 21.543], [4.565, 6.618, 17.939], [1.267, 5.681, 21.735], [10.018, 9.817, 22.028], [1.269, 8.403, 21.542], [1.215, 3.171, 19.285], [5.576, 4.46, 14.954], [10.021, 8.449, 23.504], [3.017, 8.451, 23.498], [8.267, 1.906, 23.12], [3.015, 3.203, 23.49], [3.363, 9.23, 15.716], [6.95, 5.798, 14.164], [10.016, 3.202, 23.495], [4.766, 0.433, 21.731], [8.427, 9.707, 18.362], [9.914, 0.677, 16.661], [6.768, 10.052, 16.344], [10.398, 9.531, 19.967], [4.697, 8.116, 19.472], [4.509, 5.727, 16.119], [4.769, 5.685, 21.727], [1.276, 9.217, 17.75], [6.514, 3.202, 23.486], [2.937, 4.188, 19.794], [3.015, 9.819, 22.024], [9.432, 1.824, 13.079], [3.022, 6.008, 23.543], [6.547, 4.29, 19.833], [8.269, 0.429, 21.736], [10.0, 4.344, 19.752], [10.368, 6.746, 15.901], [3.032, 9.607, 19.667], [3.016, 0.763, 23.546], [1.429, 6.565, 17.982], [1.265, 0.431, 21.737], [4.764, 3.159, 21.532], [6.516, 9.82, 22.024], [1.623, 1.324, 18.37], [6.518, 6.009, 23.542], [4.757, 1.204, 17.448], [8.273, 3.153, 21.534], [8.269, 5.682, 21.731], [8.129, 7.827, 19.376], [4.708, 5.063, 19.236], [4.765, 1.908, 23.116], [4.77, 7.155, 23.122], [10.018, 6.007, 23.548], [10.018, 4.568, 22.02], [0.964, 9.053, 14.894], [1.269, 7.154, 23.126], [4.73, 4.132, 17.497], [6.52, 8.451, 23.495], [6.33, 6.972, 19.792], [4.768, 8.407, 21.539], [6.514, 0.762, 23.544], [1.407, 7.948, 19.524], [10.173, 0.157, 18.45], [5.528, 2.801, 16.328], [5.403, 8.933, 15.442], [5.765, 7.045, 15.315], [4.698, 8.849, 12.148], [0.853, 3.839, 17.471], [7.386, 5.022, 12.395], [4.793, 9.264, 17.791], [0.759, 2.154, 16.33], [2.158, 0.888, 15.69], [6.34, 0.087, 18.092], [8.254, 6.597, 17.846], [10.07, 7.819, 14.023], [8.27, 0.507, 15.651], [6.01, 9.357, 13.494], [9.742, 2.65, 14.993], [8.736, 3.819, 17.418], [8.333, 4.86, 15.132], [7.141, 1.708, 18.592]]}, "structure_after_r2SCAN": {"cell_angstrom": [10.5, 10.5, 29.0], "elements": "O O O Si O O Si O O Si Si Si O O Si Si O Si O Si O Si Si Si O O Si O Si O O O Si Si O O Si O O Si O O Si O O O O O O O O O O Si O Si Si O O Si O O O O O O O O Si O O O O O O O Hf Hf Hf Hf Hf Hf O Hf O Hf O O O O Hf O Hf O O O Hf O O Hf O O O O O O Hf Hf O O O O Hf Hf O O O O O O O O O O Hf O O O O O Hf Hf Hf Hf O Hf O Hf O O O O O Hf Ta Mg Mg O Mg O O O Mg O Ta O Mg Mg O O O O O", "tags": "1001000010000011101111011111001000101000010000101111001100011000011101012112222121111112122211222211221111112121212121112122212122112222121212211111111111111111111", "positions_angstrom": [[0.645, 0.622, 12.556], [1.394, 6.51, 7.707], [8.62, 4.161, 5.45], [0.572, 6.851, 11.337], [8.257, 10.079, 8.99], [5.277, 7.773, 5.922], [3.845, 8.242, 6.49], [9.301, 0.424, 6.888], [5.612, 8.524, 10.185], [4.896, 7.31, 9.2], [1.675, 0.043, 9.076], [8.517, 4.153, 8.578], [9.757, 8.275, 7.621], [2.667, 0.768, 8.039], [7.074, 9.543, 10.178], [6.537, 1.76, 11.274], [5.376, 2.27, 12.283], [6.628, 7.547, 6.776], [4.304, 6.093, 9.997], [2.158, 0.574, 12.088], [3.963, 2.33, 10.131], [7.764, 9.039, 13.09], [4.367, 3.67, 6.493], [2.54, 9.85, 14.668], [7.899, 1.616, 12.015], [9.929, 5.894, 12.007], [8.938, 4.696, 11.573], [1.96, 6.01, 11.175], [2.022, 5.938, 6.325], [6.277, 7.185, 8.342], [7.919, 8.982, 11.436], [3.202, 4.806, 6.358], [3.911, 0.792, 7.028], [8.727, 9.536, 7.539], [6.49, 2.62, 9.878], [3.847, 7.892, 8.094], [8.826, 3.234, 15.695], [3.892, 2.138, 6.07], [4.679, 3.568, 8.082], [0.535, 7.675, 8.428], [0.061, 2.708, 6.619], [9.792, 3.369, 11.95], [7.195, 4.681, 6.12], [7.486, 8.92, 6.708], [1.434, 8.998, 8.672], [0.747, 5.16, 5.608], [7.668, 2.115, 15.569], [3.81, 9.864, 6.247], [0.022, 7.132, 9.834], [6.154, 0.274, 10.708], [8.747, 10.218, 13.696], [2.75, 2.056, 12.358], [7.202, 4.192, 7.658], [10.064, 4.243, 6.27], [8.272, 7.608, 13.729], [3.544, 5.948, 11.474], [5.148, 2.332, 9.01], [7.341, 6.294, 6.059], [0.371, 0.977, 8.874], [3.978, 2.849, 11.673], [2.308, 0.047, 10.575], [2.702, 7.331, 5.735], [9.688, 4.899, 7.721], [8.979, 2.593, 8.694], [5.714, 4.137, 5.642], [0.673, 8.085, 12.299], [3.876, 4.417, 11.937], [8.482, 4.809, 10.022], [9.943, 1.676, 7.743], [4.123, 7.096, 12.393], [5.21, 1.019, 8.024], [3.054, 10.064, 13.086], [10.385, 0.394, 23.362], [3.51, 6.631, 19.799], [10.396, 6.702, 19.323], [1.636, 2.787, 21.346], [3.388, 4.204, 21.827], [1.636, 1.542, 22.934], [8.642, 6.786, 22.937], [1.928, 7.32, 16.031], [6.888, 4.205, 21.827], [8.585, 2.905, 19.206], [10.211, 1.474, 19.208], [10.377, 5.468, 17.602], [3.068, 5.979, 15.216], [3.454, 10.224, 17.514], [6.732, 9.297, 19.613], [8.647, 8.036, 21.355], [4.902, 6.324, 17.767], [1.637, 5.315, 21.547], [10.388, 9.45, 21.84], [1.639, 8.036, 21.354], [1.575, 2.866, 19.119], [5.937, 4.251, 14.853], [10.392, 8.083, 23.316], [3.387, 8.085, 23.31], [8.637, 1.539, 22.932], [3.385, 2.837, 23.302], [3.655, 9.006, 15.558], [7.274, 5.657, 14.148], [10.386, 2.835, 23.307], [5.136, 0.066, 21.543], [8.806, 9.438, 18.166], [10.274, 0.47, 16.52], [7.147, 9.802, 16.177], [10.726, 9.193, 19.774], [5.075, 7.799, 19.275], [4.772, 5.452, 15.964], [5.139, 5.319, 21.539], [1.636, 8.958, 17.582], [6.885, 2.836, 23.298], [3.3, 3.868, 19.631], [3.385, 9.453, 21.836], [9.601, 1.714, 12.946], [3.392, 5.642, 23.355], [6.909, 3.966, 19.643], [8.639, 0.063, 21.548], [10.368, 4.038, 19.59], [10.675, 6.56, 15.718], [3.403, 9.275, 19.488], [3.387, 0.396, 23.358], [1.794, 6.308, 17.756], [1.635, 0.064, 21.549], [5.134, 2.792, 21.344], [6.887, 9.454, 21.836], [2.016, 1.017, 18.275], [6.889, 5.642, 23.354], [5.126, 0.922, 17.293], [8.643, 2.787, 21.346], [8.64, 5.316, 21.543], [8.505, 7.56, 19.177], [5.059, 4.762, 19.067], [5.136, 1.542, 22.928], [5.14, 6.789, 22.934], [10.388, 5.64, 23.36], [10.389, 4.202, 21.832], [1.251, 8.893, 14.778], [1.639, 6.787, 22.938], [5.002, 3.839, 17.33], [6.89, 8.084, 23.307], [6.712, 6.668, 19.578], [5.138, 8.041, 21.351], [6.885, 0.396, 23.356], [1.782, 7.636, 19.333], [10.597, -0.127, 18.272], [5.855, 2.544, 16.181], [5.689, 8.72, 15.377], [5.983, 6.833, 15.206], [4.749, 8.859, 12.177], [1.219, 3.564, 17.311], [7.545, 4.865, 12.378], [5.17, 8.971, 17.592], [1.083, 1.966, 16.107], [2.51, 0.702, 15.568], [6.731, -0.205, 17.927], [8.615, 6.37, 17.624], [10.272, 7.741, 13.962], [8.621, 0.32, 15.534], [6.185, 9.237, 13.451], [10.046, 2.467, 14.839], [9.091, 3.577, 17.278], [8.699, 4.684, 15.029], [7.526, 1.422, 18.4]]}, "run_times": ["melt and quench of 2 cells with the learned potential PET-MAD, 64 runs (163 atoms): 2,509 to 5,820 s each on 4 vCPUs (AMD EPYC, Intel Xeon).", "r²SCAN relaxation, 128 runs (163 atoms): 96 to 949 s each on 16 vCPUs (AMD EPYC, Intel Xeon).", "HSE06 single point, 4 runs (163 atoms): 372 to 1,101 s each on 16 vCPUs (AMD EPYC, Intel Xeon)."]}